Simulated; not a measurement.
{"material": "amorphous Al₂O₃", "defect": "V in place of Al", "method": "These results are calculated by density functional theory, in the hybrid HSE06 unless a key names another functional. The film is modelled by 6 periodic cells, with no surface, which were chosen from 8 for a low energy and a wide gap. First the learned potential PET-MAD-S 1.6 quenched them from the melt at about 60 K/ps, with springs to keep hot anions from pairing. r²SCAN then aged each by keeping whichever of over 100 local disturbances lowered it, and r²SCAN+rVV10 relaxed it to zero stress. Plain r²SCAN then relaxed its atoms once more. Each site is a random Al atom of a cell. The film only relaxes about the defect, and isn't melted or annealed with it, so an impurity that was there during growth may be bonded otherwise. Our plane-wave PAW DFT code relaxed each charge at fixed volume and spin, first in r²SCAN (500 eV) from distorted starts and from the neighbouring charges' structures, and then in HSE06 (450 eV) from the best of those, at the k-point (¼, ¼, ¼), with Γ too for the band edges. Spin–orbit coupling and zero-point motion are left out. Charged cells have Kumagai and Oba's correction, and vertical levels that of Gake et al., both in our own code, with the film's dielectric constants from perturbation theory in r²SCAN, at Γ in one to three of its cells.", "known_error": "In our tests, mostly on vacancies, H and main-group guests in oxides and nitrides, a site's thermodynamic level in HSE06 moved by 0.05 eV in VASP at the same structures (root mean square), by 0.2 in a cell four times as large, and by 0.2 with 60% more starts, which moved a mean of six sites by 0.1. Most hardly moved, and a few by 1 eV or more. Those starts moved HSE06's vertical levels by 0.4 eV, and formation energies in both HSE06 and r²SCAN by 0.2, apart from two sites in Si₃N₄. Where we compared them, HSE06's gaps of such cells lay from about 1.5 eV under measured ones (SiO₂ and AlN) to about 1 over (Nb₂O₅), so whether a level near an edge is in a real film's gap isn't settled.", "check_against_measurements": "In HSE06, eleven vertical levels in amorphous oxides were 0.9 eV from measured absorption, photoemission and detrapping energies (root mean square), which misses our bar of 0.6, though an absorption also has the attraction that these leave out. The error in a change was 1.2 eV, against 2.1 for predicting none. HSE06's thermodynamic levels in two silicate glasses failed against redox potentials in melts: under 80% of pairs were in order, and changes were worse than predicting none. A melt compensates each charge and these cells don't, and the errors follow the defect's charge, by about 1 eV for each unit.", "definitions": "A level is the Fermi level at which two relaxed charges are equal in energy, whatever barrier lies between them. A vertical level keeps the atoms of its first charge, and has no attraction between electron and hole. Each method's edges are its own highest filled and lowest empty levels of the same cell with nothing added. They can be tail states, and they and the film's own traps can lie on the miscoordinated atoms that a fast quench leaves. U is the level at which a charge gains an electron less that at which it loses one. It is given only at sites where every carrier is on or beside the defect, and the spin on the V changes in both steps with no bond between anions made or broken, so its mean needn't be the difference of the mean levels. A carrier counts as spread if under about half of it lies in a sphere of 15 atoms' volume. So small a cell can't hold a shallow, hydrogen-like state. A state with no unpaired electron is spin-restricted. Each method has its own state of each charge, which is the lowest that it found, except that one with a spread carrier has to be 0.7 eV lower to count, and one with a carrier trapped elsewhere 0.5 eV. Charges that weren't tried can be lower, as the film itself can trap further carriers. A bond is any contact within 0.45 Å of the covalent radii's sum that no third atom bridges at over 80°. Formation energies have the Fermi level at the method's own valence edge, and exchange atoms with bcc V and fcc Al. They leave out what the glass itself gained, where undoing the defect shows a gain. If the V held all the change, its formal valence would be the charge plus 3. An atom's spin or share is that in its Voronoi cell.", "charges_tried": ["+2", "+1", "0", "−1"], "site": "4 of 6", "place_angstrom": [4.83, 2.98, 2.82], "bonds_of_the_Al_that_was_there_in_r2scan": "O at 1.74, O at 1.76, O at 1.77, O at 1.77 Å", "the_host_cells_atoms_by_number_of_bonds_in_r2scan": {"Al": {"4": 21, "5": 19, "6": 4}, "O": {"2": 3, "3": 55, "4": 8}}, "structure_before_relaxing_made_from_the_r2scan_host": {"lattice_angstrom": [[10.424, -0.027, -0.093], [-0.027, 10.313, 0.183], [-0.093, 0.183, 10.787]], "positions_angstrom": {"Al1": [9.85, 7.89, 7.23], "Al2": [8.38, 10.27, 3.46], "Al3": [8.18, 6.14, 5.24], "Al4": [0.93, 5.05, 7.98], "Al5": [5.69, 5.9, 3.45], "Al6": [1.79, 2.8, 6.66], "Al7": [2.08, 7.62, 9.2], "Al8": [0.08, 8.21, 1.06], "Al9": [9.79, 3.28, 1.02], "Al10": [8.71, 2.98, 4.95], "Al11": [10.12, 2.55, 9.22], "Al12": [8.47, 6.77, 2.45], "Al13": [10.08, 0.54, 0.66], "Al14": [3.24, 4.98, 10.33], "Al15": [7.33, 9.26, 1.21], "Al16": [2.07, 2.69, 1.3], "Al17": [3.7, 8.1, 3.71], "Al18": [0.57, 10.31, 8.27], "Al19": [4.55, 8.71, 7.82], "Al20": [1.11, 3.77, 4.0], "Al21": [7.0, 4.53, 1.14], "Al22": [7.27, 2.22, 7.83], "Al23": [0.56, 6.94, 4.16], "Al24": [3.09, 0.66, 7.78], "Al25": [1.94, 8.87, 6.0], "Al26": [5.42, 0.74, 9.89], "Al27": [2.8, 9.81, 0.2], "Al28": [8.32, 0.25, 6.35], "Al29": [4.83, 7.76, 10.85], "Al30": [5.78, 5.76, 9.36], "Al31": [1.36, 9.85, 2.83], "Al32": [8.49, 5.01, 8.98], "Al33": [5.96, 4.3, 5.68], "Al34": [7.58, 2.14, 2.01], "Al35": [8.29, 9.9, 9.42], "Al36": [4.92, 10.07, 2.38], "Al37": [0.58, 5.84, 0.12], "Al38": [6.44, 8.54, 5.09], "Al39": [7.16, 7.53, 7.83], "Al40": [3.32, 6.19, 6.44], "Al41": [2.79, 5.4, 2.52], "Al42": [4.75, 3.17, 8.2], "Al43": [2.83, 1.24, 3.98], "O44": [5.56, 4.17, 3.92], "O45": [1.97, 10.01, 4.57], "O46": [4.52, 1.31, 3.33], "O47": [7.72, 4.46, 5.35], "O48": [6.88, 5.97, 2.14], "O49": [10.33, 3.52, 5.09], "O50": [4.58, 10.24, 8.76], "O51": [5.96, 8.41, 6.79], "O52": [3.22, 9.2, 2.4], "O53": [8.24, 1.85, 3.64], "O54": [3.39, 2.39, 7.51], "O55": [9.81, 0.73, 9.14], "O56": [4.82, 5.53, 5.99], "O57": [9.09, 9.28, 0.43], "O58": [5.7, 8.5, 1.32], "O59": [8.51, 8.28, 8.72], "O60": [3.24, 8.37, 10.4], "O61": [0.69, 3.5, 2.28], "O62": [7.19, 5.14, 10.3], "O63": [3.4, 7.29, 7.88], "O64": [0.7, 7.7, 10.39], "O65": [2.95, 3.34, 10.73], "O66": [8.33, 1.98, 6.3], "O67": [3.35, 9.64, 6.79], "O68": [8.52, 3.22, 8.68], "O69": [0.81, 8.07, 2.81], "O70": [9.85, 5.92, 7.98], "O71": [3.28, 3.71, 2.51], "O72": [7.43, 0.41, 7.87], "O73": [9.67, 6.57, 1.18], "O74": [8.33, 7.39, 6.39], "O75": [7.07, 5.76, 8.03], "O76": [0.75, 3.31, 8.11], "O77": [4.43, 4.73, 8.86], "O78": [4.77, 5.8, 0.14], "O79": [2.07, 4.93, 6.65], "O80": [6.86, 10.19, 10.44], "O81": [9.73, 9.74, 6.96], "O82": [2.08, 0.24, 9.22], "O83": [9.32, 6.28, 3.92], "O84": [8.41, 3.87, 1.92], "O85": [2.13, 5.55, 0.95], "O86": [8.74, 1.76, 0.73], "O87": [8.11, 8.49, 2.66], "O88": [1.13, 9.77, 0.95], "O89": [5.97, 3.09, 6.9], "O90": [7.7, 9.79, 5.05], "O91": [1.84, 5.76, 9.33], "O92": [1.09, 8.53, 7.98], "O93": [2.3, 2.68, 4.87], "O94": [6.9, 0.36, 2.12], "O95": [0.58, 2.12, 0.19], "O96": [2.08, 1.26, 2.37], "O97": [9.89, 4.59, 10.34], "O98": [0.5, 7.74, 5.73], "O99": [5.18, 9.02, 3.98], "O100": [2.96, 7.53, 5.2], "O101": [1.43, 1.04, 6.93], "O102": [5.89, 2.27, 9.2], "O103": [5.72, 7.63, 9.23], "O104": [1.58, 5.5, 3.81], "O105": [10.02, 0.15, 2.51], "O106": [4.37, 0.39, 0.47], "O107": [6.69, 6.85, 4.54], "O108": [6.06, 3.04, 1.57], "O109": [4.11, 6.49, 2.99], "V110": [4.83, 2.98, 2.82]}}, "gap_in_hse06_ev": 5.44, "gap_in_r2scan_ev": 4.34, "levels": [{"charges": "+2/+1", "above_valence_edge_in_hse06_ev": 1.33, "below_conduction_edge_in_hse06_ev": 4.1, "above_valence_edge_in_r2scan_ev": 0.91}, {"charges": "+1/0", "above_valence_edge_in_hse06_ev": 2.68, "below_conduction_edge_in_hse06_ev": 2.75, "above_valence_edge_in_r2scan_ev": 2.08}, {"charges": "0/−1", "above_valence_edge_in_hse06_ev": 4.49, "below_conduction_edge_in_hse06_ev": 0.95, "above_valence_edge_in_r2scan_ev": 3.74}], "vertical_levels": [{"from_charge": "+2", "to_charge": "+1", "above_valence_edge_in_hse06_ev": 2.86, "below_conduction_edge_in_hse06_ev": 2.57}, {"from_charge": "+1", "to_charge": "+2", "above_valence_edge_in_hse06_ev": -0.2, "below_conduction_edge_in_hse06_ev": 5.63, "notes_on_hse06": ["Here it lies within the valence band."]}, {"from_charge": "+1", "to_charge": "0", "above_valence_edge_in_hse06_ev": 4.44, "below_conduction_edge_in_hse06_ev": 1.0}, {"from_charge": "0", "to_charge": "+1", "above_valence_edge_in_hse06_ev": 0.51, "below_conduction_edge_in_hse06_ev": 4.92}, {"from_charge": "0", "to_charge": "−1", "above_valence_edge_in_hse06_ev": 6.0, "below_conduction_edge_in_hse06_ev": -0.56, "notes_on_hse06": ["Here it lies within the conduction band."]}, {"from_charge": "−1", "to_charge": "0", "above_valence_edge_in_hse06_ev": 2.95, "below_conduction_edge_in_hse06_ev": 2.49}], "u_by_charge_in_hse06_ev": {"+1": 1.35, "0": 1.8}, "states_in_hse06": [{"charge": "+2", "unpaired_electrons": 0, "lowest_of_the_charges_tried_at_fermi_levels": "below 1.33 eV", "formation_energy_in_r2scan_ev": -0.4, "correction_included_in_hse06_ev": 0.93, "bonds_of_the_added_V": "O at 1.60, O at 1.67, O at 1.76, O at 1.76 Å", "unpaired_electrons_tried_in_either_method": [0], "starts": {"HSE06": 1, "r²SCAN": 8}, "largest_force_ev_per_angstrom": 0.041, "relaxed_positions_of_atoms_that_moved_over_0.15_angstrom": {"Al5": [5.87, 7.25, 2.88], "Al16": [1.92, 2.6, 1.24], "Al17": [3.58, 8.19, 3.82], "Al33": [5.99, 4.38, 5.83], "Al41": [2.88, 5.58, 2.57], "Al43": [2.64, 1.23, 4.07], "O44": [5.53, 3.43, 4.34], "O48": [6.98, 6.14, 2.05], "O49": [10.23, 3.61, 5.01], "O65": [3.01, 3.34, 10.95], "O71": [3.51, 3.89, 2.73], "O80": [6.81, 10.03, 10.41], "O89": [6.03, 3.19, 7.06], "O99": [5.26, 8.89, 3.89], "O107": [6.7, 6.95, 4.43], "O108": [6.01, 3.12, 1.71], "O109": [4.15, 6.71, 2.96], "V110": [4.83, 2.91, 3.0]}}, {"charge": "+1", "unpaired_electrons": 1, "carriers": "on or beside the defect", "lowest_of_the_charges_tried_at_fermi_levels": "above 1.33 eV and below 2.68 eV", "formation_energy_in_r2scan_ev": 0.52, "correction_included_in_hse06_ev": 0.23, "bonds_of_the_added_V": "O at 1.64, O at 1.77, O at 1.85, O at 1.85 Å", "atoms_with_most_spin": [{"atom": "V110", "spin": 0.93}], "unpaired_electrons_tried_in_either_method": [1], "starts": {"HSE06": 1, "r²SCAN": 12}, "largest_force_ev_per_angstrom": 0.039, "relaxed_positions_of_atoms_that_moved_over_0.15_angstrom": {"Al5": [5.87, 7.22, 2.86], "O44": [5.62, 3.39, 4.36], "O46": [4.4, 1.17, 3.37], "O48": [6.97, 6.1, 2.04], "O58": [5.73, 8.33, 1.37], "O80": [6.81, 10.04, 10.41], "O89": [6.04, 3.21, 7.08], "O99": [5.26, 8.84, 3.87], "O109": [4.15, 6.64, 2.94], "V110": [4.8, 2.94, 3.01]}}, {"charge": "0", "unpaired_electrons": 2, "carriers": "on or beside the defect", "lowest_of_the_charges_tried_at_fermi_levels": "above 2.68 eV and below 4.49 eV", "formation_energy_in_r2scan_ev": 2.59, "bonds_of_the_added_V": "O at 1.85, O at 1.88, O at 1.89, O at 1.90 Å", "atoms_with_most_spin": [{"atom": "V110", "spin": 1.81}], "unpaired_electrons_tried_in_either_method": [0, 2], "starts": {"HSE06": 1, "r²SCAN": 14}, "largest_force_ev_per_angstrom": 0.033, "relaxed_positions_of_atoms_that_moved_over_0.15_angstrom": {"O46": [4.49, 1.15, 3.4]}}, {"charge": "−1", "unpaired_electrons": 3, "carriers": "on or beside the defect", "lowest_of_the_charges_tried_at_fermi_levels": "above 4.49 eV", "formation_energy_in_r2scan_ev": 6.33, "correction_included_in_hse06_ev": 0.17, "bonds_of_the_added_V": "O at 1.99, O at 1.99, O at 2.01, O at 2.02 Å", "atoms_with_most_spin": [{"atom": "V110", "spin": 2.67}], "unpaired_electrons_tried_in_either_method": [1, 3], "starts": {"HSE06": 1, "r²SCAN": 12}, "largest_force_ev_per_angstrom": 0.012, "relaxed_positions_of_atoms_that_moved_over_0.15_angstrom": {"Al10": [8.87, 2.98, 4.97], "Al20": [1.36, 3.7, 3.92], "Al33": [6.08, 4.41, 5.7], "Al43": [2.83, 1.09, 4.02], "O44": [5.74, 4.4, 3.97], "O46": [4.46, 0.96, 3.4], "O47": [7.9, 4.47, 5.44], "O49": [10.57, 3.35, 5.1], "O56": [4.87, 5.5, 6.19], "O71": [3.0, 3.74, 2.72], "O93": [2.47, 2.57, 4.91], "O99": [5.21, 8.86, 3.95], "V110": [4.79, 2.9, 3.08]}}]}